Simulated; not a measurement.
{"formula": "Zn2AuGaTe4", "space_group": "I-42m", "property": "band gap under pressure", "method": {"name": "r²SCAN+rVV10, from cells of slightly less and more volume with the shape and atoms relaxed, at 0 K", "program": "dft", "known_error": "In our tests of r²SCAN on nine mostly stiff crystals without moments, the gap's dE/d ln V was on average 1.0 eV from the measured one and its dE/dP 7 meV per GPa, though a soft crystal's error per GPa can be many times that."}, "notes": ["The slopes leave out spin–orbit coupling, which can change them.", "The remaining notes are on the crystal's structure and ground state.", "Without spin–orbit coupling, a narrow gap in r²SCAN+rVV10 of a compound of Sb, Te, Hg or Tl can be too wide as well as too narrow.", "With spin–orbit coupling a gap in r²SCAN+rVV10 is usually too narrow, so it needn't be nearer the real one than the gap without."], "values": {"gap_slope_with_pressure_meV_per_GPa": 93.9, "gap_slope_with_log_volume_eV": -5.14, "least_direct_gap_slope_with_log_volume_eV": -5.14, "hydrostatic_bulk_modulus_GPa": 54.8}, "structure": {"cell": {"a": 6.161, "c": 12.129}, "sites": [["Au", "2a", 0, 0, 0], ["Zn", "4d", 0, 0.5, 0.25], ["Ga", "2b", 0, 0, 0.5], ["Te", "8i", 0.2562, 0.2562, 0.1274]], "relaxed_in": "r²SCAN+rVV10", "starting_structure": "a guess, made by putting other elements into a known structure and scaling its cell"}, "ground_state": {"method": "r²SCAN+rVV10", "program": "dft", "energy_above_hull_meV_per_atom": 32, "band_gap_eV": 0.85, "band_gap_with_spin_orbit_eV": 0.63, "magnetic_order": "none"}, "notes_on_the_results": {"notes": ["With 2% less and more volume (steps of 0.02 in ln V), and the shape and atoms relaxed, the pressure changes by +1.15 and −1.04 GPa, which is a bulk modulus of 54.8 GPa. Each 1% of volume changes a by 0.33% and c by 0.35%.", "The r²SCAN+rVV10 gap changes by +103 meV when squeezed and by −102 meV when stretched, so dE/d ln V is −5.14 eV and dE/dP is 93.9 meV per GPa.", "The gap stays direct, so the least direct gap has nearly the same slope."]}, "run_times": {"this_property": ["r²SCAN+rVV10 relaxation in a fixed cell, 5 runs (8 atoms, 200 k-points): from 10 s (1 step) to 18 s (3 steps) on 16 vCPUs, summing to 66 s.", "r²SCAN+rVV10 single point with band energies, 3 runs (8 atoms, 5×5×5 k-mesh, bands at 31 k-points): 19 to 23 s each on 4 vCPUs (AMD EPYC), summing to 63 s.", "Together these used 22 vCPU-minutes."]}}